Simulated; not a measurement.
{"formula": "C12H24Br2FeN24O6", "space_group": "P-1", "property": "surface energy and band edges", "of": {"face": "(0 1 -1)", "terminations": ["HN2 (out of H2N2), with N at 0.14 Å beneath it as cut", "HN (out of H2N3), with C at 0.42 Å beneath it as cut"]}, "method": {"name": "r²SCAN+rVV10 on a slab", "program": "dft"}, "notes": ["The cut shares one plane's atoms unevenly between the two sides, and a face that ends in a whole plane can have very different values.", "The cut breaks 2.6 N–N (1.36 to 1.37 Å) and 1.8 C–H (1.08 Å) bonds per nm², besides 1.8 H···O (1.64 Å) hydrogen bonds, for the two new faces together.", "The slab's two sides differ, so its energy and stress are their means, and any pair of numbers is in the order of the terminations.", "The slab is bare and stoichiometric. A learned potential (PET-OMat) chose its cut and starting positions, from which r²SCAN+rVV10 relaxed it, with its middle held."], "caution": "Some of these results are doubtful; see the notes after them.", "structure": {"cell": {"a": 7.188, "b": 8.122, "c": 12.306, "alpha": 77.65, "beta": 75.57, "gamma": 88.95}, "sites": [["Fe", "1a", 0, 0, 0], ["C", "2i", 0.0678, 0.9676, 0.6705], ["C", "2i", 0.1343, 0.1638, 0.7538], ["C", "2i", 0.2656, 0.2662, 0.01], ["C", "2i", 0.4689, 0.7864, 0.1089], ["C", "2i", 0.4751, 0.1516, 0.2816], ["C", "2i", 0.4868, 0.6215, 0.655], ["O", "2i", -0.0025, 0.5104, 0.1349], ["O", "2i", 0.0794, 0.4425, 0.3411], ["O", "2i", 0.1481, 0.7951, 0.9971], ["N", "2i", 0.0063, 0.0833, 0.2199], ["N", "2i", 0.0379, 0.0397, 0.8333], ["N", "2i", 0.1589, 0.1228, 0.6501], ["N", "2i", 0.2365, 0.1309, 0.9732], ["N", "2i", 0.2717, 0.2199, 0.5514], ["N", "2i", 0.2959, 0.1409, 0.4729], ["N", "2i", 0.3785, 0.6029, 0.7591], ["N", "2i", 0.4013, 0.7471, 0.7989], ["N", "2i", 0.4174, 0.2247, 0.3743], ["N", "2i", 0.4052, 0.0971, 0.8978], ["N", "2i", 0.4493, 0.54, 0.034], ["N", "2i", 0.4516, 0.322, 0.9598], ["H", "2i", 0.0307, 0.6034, 0.5951], ["H", "2i", 0.0405, 0.4864, 0.2067], ["H", "2i", 0.0645, 0.9009, 0.6039], ["H", "2i", 0.0866, 0.6849, 0.0428], ["H", "2i", 0.1405, 0.5188, 0.8378], ["H", "2i", 0.1329, 0.5332, 0.3668], ["H", "2i", 0.1904, 0.2791, 0.7652], ["H", "2i", 0.1624, 0.3278, 0.0668], ["H", "2i", 0.2356, 0.7806, 0.924], ["H", "2i", 0.3223, 0.7733, 0.1598], ["H", "2i", 0.4245, 0.0274, 0.2811], ["H", "2i", 0.5064, 0.5313, 0.6006], ["Br", "2i", 0.2617, 0.7338, 0.4312]], "relaxed_in": "r²SCAN+rVV10", "starting_structure": "a measured one from the Crystallography Open Database", "slab": {"atoms": 138, "thickness_A": 12.0, "surface_cell": {"a": 7.19, "b": 16.3, "gamma": 75.9}}}, "values": {"mean_surface_energy_J_per_m2": null, "ionisation_energy_eV": null, "electron_affinity_eV": null}, "ground_state": {"method": "r²SCAN+rVV10", "program": "dft", "energy_above_hull_meV_per_atom": 339, "magnetic_order": "none"}, "notes_on_the_results": {"notes": ["More than 3.5 Å below the face, neighbouring atoms move 0.6 Å against each other as the slab relaxes, so it may no longer be a piece of this crystal. The relaxed slab lies lower in energy than the crystal. So its figures are unreliable, and none is given as a value.", "The remaining notes are on the crystal's structure and ground state.", "Its volume ends 6% smaller than in the measured structure from which it began. The calculation leaves out thermal and zero-point expansion.", "At its size, the gap in r²SCAN+rVV10 is typically 20 to 40% too narrow, by our tests, and can be under half the real one."], "on_the_method": {"known_error": "None applies, since it gives no value."}}, "run_times": {"this_property": ["The learned potential PET-OMat, first guess at the structure, which DFT may not use (69 atoms): 41 s on 4 vCPUs (AMD EPYC).", "The learned potential PET-OMat, screening and relaxations of candidate slabs, 6 runs: from 11 s (at most 128 atoms) to 17 min (at most 200 atoms, 7 faces) on 16 vCPUs, summing to 45 min.", "r²SCAN+rVV10 single point, 20 runs: from 29 s (69 atoms, 60 k-points) to 15 min (207 atoms, 32 k-points, cell with vacuum) on 16 vCPUs, summing to 70 min.", "r²SCAN+rVV10 relaxation in a fixed cell, 8 runs (cell with vacuum): from 2.5 min (138 atoms, 6 k-points, 12 steps) to 8.3 min (138 atoms, 8 k-points, 34 steps) on 16 vCPUs (Intel Xeon), summing to 32 min.", "r²SCAN+rVV10 single point with band energies, 5 runs: from 21 s (69 atoms, 36 k-points, bands at 1 k-point) to 6.9 min (207 atoms, 12 k-points, bands at 17 k-points, cell with vacuum) on 16 vCPUs (Intel Xeon), summing to 14 min.", "HSE06 single point with band energies (69 atoms, 18 k-points, bands at 1 k-point): 79 s on 32 vCPUs (Intel Xeon).", "HSE06 single point, 3 runs (138 atoms, 4 k-points, cell with vacuum): 5.4 to 5.9 min each on 16 vCPUs (Intel Xeon), summing to 17 min.", "Together these used 48 vCPU-hours.", "These runs were for 5 cuts of its faces together."]}}